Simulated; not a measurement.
{"formula": "RbK2Mg3H9", "space_group": "R-3m", "property": "relaxed structure and formation energy", "method": {"name": "r²SCAN", "program": "dft", "known_error": "On compounds other than oxides and halides in our tests, it missed measured formation enthalpies by 0.06 eV per atom and volumes by 1.6% on average. Its competing phases and elements may have used any of our builds. Put on one zero, their energies agreed within 0.13 meV per atom in nine of ten, but about one magnetic run in fifty ended in another state."}, "notes": ["A learned potential took the relaxation's first steps, and DFT finished it. No distortion of lower symmetry was looked for, except any that an order of spins or orbitals brings, so the crystal may be unstable against one.", "The hull is built from a list of measured and predicted phases of these elements, in the same method. Most of those were relaxed by a learned potential and then loosely by DFT, which in a few left the potential's cell as it was.", "The formation energy leaves out zero-point energy, which matters with so much hydrogen.", "A label such as Mg1 counts that element's sites, in the structure's order.", "The formation energy is relative to bcc Rb, bcc K, hcp Mg and H₂ molecules.", "Our list of phases has no other structure of this formula, so none was compared.", "The gap in r²SCAN is typically 20 to 30% too narrow, by our tests."], "structure": {"cell": {"a": 5.854, "c": 21.869}, "sites": [["Rb", "3a", 0, 0, 0], ["K", "6c", 0, 0, 0.2143], ["Mg", "3b", 0, 0, 0.5], ["Mg", "6c", 0, 0, 0.3789], ["H", "9e", 0.5, 0, 0], ["H", "18h", 0.1461, 0.8539, 0.5584]], "relaxed_in": "r²SCAN", "before_relaxation": {"source": "a calculated one, made by putting other elements into a structure from the Materials Project or the Crystallography Open Database and relaxing it with the learned potential PET-OMat", "space_group": "R-3m", "cell": {"a": 5.922, "c": 22.009}, "sites": [["Rb", "3a", 0, 0, 0], ["K", "6c", 0, 0, 0.2132], ["Mg", "3b", 0, 0, 0.5], ["Mg", "6c", 0, 0, 0.3788], ["H", "9e", 0.5, 0, 0], ["H", "18h", 0.1454, 0.8546, 0.5585]]}}, "values": {"formation_energy_eV_per_atom": -0.327, "energy_above_hull_meV_per_atom": 24, "cohesive_energy_eV_per_atom": 2.23, "band_gap_eV": 3.46, "gap_is_direct": false, "least_direct_gap_eV": 4.03, "density_g_per_cm3": 1.89, "volume_Å3_per_atom": 14.42, "magnetic_order": "none", "dimensions_of_bonding": 3, "is_polar": false, "nearest_neighbours_Å": {"Mg–H": 1.96, "Rb–H": 2.93, "K–H": 2.94}, "neighbours": {"Rb": "12 H (6 at 2.93 and 6 at 3.03 Å) [RbH₁₂ cuboctahedron]", "K": "12 H (6 at 2.94, 3 at 3.00 and 3 at 3.10 Å) [KH₁₂ anticuboctahedron]", "Mg1": "6 H at 1.96 Å [MgH₆ octahedron, angles 82 to 98°]", "Mg2": "6 H (3 at 1.96 and 3 at 2.02 Å) [MgH₆ octahedron, angles 79 to 96°]", "H1": "2 Mg at 1.96 Å (180° apart), 2 Rb at 2.93 Å and 2 K at 3.10 Å", "H2": "2 Mg at 1.96 and 2.02 Å (84° apart), 3 K (2 at 2.94 and 1 at 3.00 Å) and 1 Rb at 3.03 Å"}, "shortest_distances_of_other_pairs_Å": {"Mg–Mg": 2.65, "Rb–Mg": 3.52, "K–Mg": 3.54, "K–K": 3.97}, "lowest_mixture_of_other_formulas": [{"formula": "KMgH3", "space_group": "Pm-3m", "share_of_atoms": 0.667, "formation_energy_eV_per_atom": -0.359, "structure_is_from": "the Materials Project"}, {"formula": "RbMgH3", "space_group": "P6_3/mmc", "share_of_atoms": 0.333, "formation_energy_eV_per_atom": -0.337, "structure_is_from": "the Materials Project"}], "energy_above_that_mixture_meV_per_atom": 24}, "notes_on_the_results": {"notes": ["Through its 6 H, Mg1 shares faces with 2 Mg. Through its 6 H, Mg2 shares a face with 1 Mg, and corners with 3 Mg (Mg–H–Mg 180°). That count leaves out Rb and K.", "No moments survive from a start with parallel spins.", "The band gap is indirect, from the zone-boundary point k = (0.5, 0, 0.5) to the zone-boundary point k = (0, 0, 1.5). The least direct gap lies at a point near k = (0.02, 0, 1.33). Here k is in the reciprocal axes of the conventional cell."]}, "run_times": {"relaxation_and_ground_state": ["The learned potential PET-MAD, first guess at the structure, which DFT may not use (15 atoms): 11 s on 4 vCPUs (Intel Xeon).", "r²SCAN single point, 2 runs (15 atoms): 6 s (196 k-points) and 16 s (50 k-points, spin-polarised) on 4 vCPUs (Intel Xeon).", "r²SCAN relaxation (15 atoms, 50 k-points, 5 steps): 12 s on 4 vCPUs (Intel Xeon).", "r²SCAN single point with band energies, 3 runs (15 atoms, 50 k-points): from 7 s (bands at 27 k-points) to 19 s (bands at 49 k-points) on 4 vCPUs (Intel Xeon), summing to 44 s.", "Together these used 5.9 vCPU-minutes."]}}